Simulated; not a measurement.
{"formula": "NbCoRu2", "space_group": "Amm2", "property": "altermagnetism and spin splitting", "method": {"name": "r²SCAN", "program": "dft", "known_error": "Its classing of a given order agreed with a second analysis for all 137 antiferromagnets in our tests, so it is as sure as the calculated order and structure."}, "notes": ["The remaining notes are on the crystal's structure and ground state.", "r²SCAN puts the magnetic metals Cr, Fe and Co too low in energy beside many of their compounds, so one that has been made can seem unstable, most of all where that element is among its competing phases.", "r²SCAN can give a metal moments that are too large, or that the real one lacks, and can choose the wrong order."], "values": {"is_altermagnet": false, "largest_spin_moment_within_a_sphere_μB": 1.55, "best_other_order_less_best_altermagnet_meV_per_magnetic_atom": -17}, "structure": {"cell": {"a": 4.328, "b": 5.493, "c": 9.363}, "sites": [["Nb", "2a", 0, 0, 0], ["Nb", "2b", 0.5, 0, 0.3272], ["Co", "4d", 0, 0.241, 0.7536], ["Ru", "2a", 0, 0, 0.5019], ["Ru", "2b", 0.5, 0, 0.8256], ["Ru", "4e", 0.5, 0.2453, 0.5845]], "relaxed_in": "r²SCAN", "starting_structure": "a calculated one, made by putting other elements into a structure from the Materials Project or the Crystallography Open Database and relaxing it with the learned potential PET-OMat"}, "ground_state": {"method": "r²SCAN", "program": "dft", "energy_above_hull_meV_per_atom": 112, "magnetic_order": "antiferromagnetic"}, "notes_on_the_results": {"notes": ["In the calculated order, spins are opposed in all of the Co–Co pairs at 2.65 Å and in all at 2.84 Å. The real crystal's pattern can be another.", "It isn't an altermagnet, since a translation takes one spin's atoms to the other's, which makes the two spins' bands the same at every k-point. Of the orders that were searched, the best altermagnet lies 17 meV per Co higher. That compares the best order of each sort on the structure and k-points of the search's rougher runs, and so leaves out what each gains by relaxing."]}}